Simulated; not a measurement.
{"formula": "SrZrO3", "space_group": "Pnma", "property": "point defect", "of": {"defect": "Li on Sr's site"}, "method": {"name": "r²SCAN supercell at one k-point, searched from several starting structures in PBEsol, corrected for its size, and set against HSE06's band edges, with the energies of the states that are stable or nearly so from a larger supercell of 200 atoms", "program": "VASP 6.6.1, with our DFT code for the band edges and the permittivity, and pydefect 0.10.1 for the correction", "known_error": "Twenty-four acceptors' levels were 0.26 eV from measured ones on average, and mostly too deep, and localised holes were up to 0.8 eV too deep; formation energies were 0.5 eV off for Schottky and Frenkel pairs, nearly all in halides, and a like calculation of neutral oxygen vacancies was 0.8 eV off; those tests had no larger supercell, with which 21 acceptors' error fell from 0.22 to 0.16 eV."}, "notes": ["Charges from +3 to −1 were calculated, in a supercell of 80 atoms whose images lie 11.6 Å apart. There, at one mean-value k-point, away from Γ, VASP relaxed 37 defect structures with PBEsol, and then, with r²SCAN, the best at each charge that the defect held. A relaxation stops, often at its first step in the second functional, once it is predicted to gain under 4 meV more in the first or 8 meV in the second, and that gain is counted. One that runs out of steps may have up to 50 meV left. The size correction (after Kumagai and Oba) uses a static permittivity of 33 to 38 by axis.", "The remaining notes are on the crystal's structure and ground state.", "The gap in r²SCAN is typically 20 to 30% too narrow, by our tests."], "caution": "Some of these results are doubtful; see the notes after them.", "values": {"host_band_gap_eV": 5.31, "stable_charges": [1, 0, -1], "transition_levels": [{"charges": "+1/0", "above_valence_band_eV": null, "below_conduction_band_eV": null}, {"charges": "0/-1", "above_valence_band_eV": 0.85, "below_conduction_band_eV": 4.46, "kind": "hole localised at the defect"}], "formation_energy_with_fermi_level_at_valence_band_top_eV": {"+1": 1.62, "0": 2.26, "-1": 3.11}, "formation_energy_with_fermi_level_in_mid_gap_eV": 0.45, "growth_for_these_energies": {"favours_the_defect": "most", "chemical_potentials_from_elements_at_0_K_eV": {"Li": -2.7, "Sr": -5.61}, "in_equilibrium_with": ["O₂ gas at 1000 K and 1 bar", "solid Sr₂Zr₇O₁₆ from the Materials Project", "solid Li₂ZrO₃ from the Materials Project"]}, "unpaired_electrons": {"+1": 0, "0": 1, "-1": 0}, "capture_of_a_carrier": {"charge_before": 0, "captures": "electron", "zero_phonon_line_eV": 4.46, "relaxation_energy_eV": 1.19, "mean_phonon_energy_meV": 53, "huang_rhys_factor": 22.7, "classical_barrier_to_nonradiative_capture_eV": 2.25, "emission_peak_if_radiative_eV": 3.27, "emission_width_at_300_K_eV": 0.67}}, "structure": {"cell": {"a": 5.839, "b": 8.209, "c": 5.794}, "sites": [["Sr", "4c", 0.0303, 0.25, 0.4933], ["Zr", "4a", 0, 0, 0], ["O", "4c", 0.4814, 0.25, 0.5744], ["O", "8d", 0.2147, 0.5393, 0.7145]], "relaxed_in": "r²SCAN", "starting_structure": "a measured one from the Crystallography Open Database"}, "ground_state": {"method": "r²SCAN", "program": "our DFT code", "energy_above_hull_meV_per_atom": 0, "magnetic_order": "none"}, "notes_on_the_results": {"notes": ["Aligned by the mean electrostatic potential, HSE06's valence-band top lies 0.74 eV below r²SCAN's, and its conduction-band bottom 0.29 eV above r²SCAN's, whose gap is 4.28 eV with the supercell's settings. Unless it is said below, a deep level stays put while those edges move, so its depth changes by that edge's shift.", "With r²SCAN, VASP also relaxed the states that are stable or nearly so in a larger supercell, of 200 atoms whose images lie 15.4 Å apart, and corrected them likewise. That changed their energies by +0.02 eV at +1, +0.01 eV at 0 with the hole trapped and +0.01 eV at −1. The results include those changes, while the structures, the relaxation that follows a capture and any other state's energy are the first cell's. Counting from the valence-band top, the first cell alone gave (+1/0) at 0.65 eV; (0/−1) at 0.85 eV.", "The level (+1/0) isn't settled, since if the localised hole comes out too deep, it comes out too near the valence band. The crossing (+1/−1) doesn't depend on that, and lies 0.75 eV above the valence-band top. At the level (0/−1) the hole is localised on a single O (one with 1 Sr and 2 Zr neighbours). Its energy is taken from the orbital that it empties, in the distorted cell with that orbital filled, since r²SCAN would spread it out, and moves with the valence-band top from r²SCAN to HSE06.", "At a charge of −1, it has 4 O at 2.02 to 2.62 Å, where Sr had 8 O at 2.52 to 2.91 Å (of which 5 O are now 3.56 to 3.91 Å away), and lies 1.0 Å off the site. At a charge of +1, it has 4 O at 2.00 to 2.99 Å, where Sr had 8 O at 2.52 to 2.91 Å (of which 4 O are now 3.25 to 3.72 Å away), and lies 0.7 Å off the site, and one O atom has moved 1.4 Å off its site, and two O have formed a bond of 1.51 Å. At a charge of 0 the defect has the localised hole. 72% of its orbital is on one O, with 14% in all on two more O nearby. The first O's 2 bonds to Zr, of 2.07 Å, lengthen by 0.13 Å, and its bond to Sr, of 2.65 Å, hardly changes.", "At a charge of 0 the defect can capture an electron from the conduction-band bottom, which frees 4.46 eV. The atoms then move, by 2.9 amu^½ Å in mass-weighted distance, and give 1.19 eV to phonons, so the emission peaks at 3.27 eV. Of that relaxation, 0.35 eV is the correction for the cell's size, mostly for the ions' polarisation beyond it. The motion and its forces are only those within the cell. By the forces that set off that motion, the phonons' mean energy is 53 meV, and so the Huang–Rhys factor is 23. That makes the band 0.59 eV wide at half its height in the cold, and 0.67 eV at 300 K. The two states' parabolas cross 2.2 eV up, which is the classical barrier to capture without light. Any error in HSE06's gap passes into these energies. Stiff modes rule the phonons' mean energy, so the Huang–Rhys factor is a lower bound. In our tests in GaN, this method's emission peaks were 0.15 to 0.9 eV too low.", "By this method a hole also traps itself in the perfect crystal, by 0.58 eV, so no more than the rest of its depth binds it to the defect.", "These numbers aren't settled, and are only for information. Counted from the valence-band top, the runs put the level (+1/0) at 0.64 eV.", "O₂ is taken as no richer than at 1000 K and 1 bar, and all else is at 0 K. With the Fermi level less than 2.20 eV below the conduction-band bottom its energy is below zero, so it would form until it had pushed the Fermi level back.", "The charge 0 is stable by only 0.10 eV, which is within this method's error, so it may not be stable at all. This Li has no valence electron left to give once the defect's charge is −1, so at +1 the further holes are on the host's atoms. Only the nearest neighbours are listed, so longer bonds may be left out. HSE06 often makes so wide a gap too narrow, by a few tenths of an eV or, in the widest, by over 2 eV, so levels may lie further from one edge or both than is given, and one just inside the true gap may be missed. The edges' error also passes into the formation energies of charged states, and of those with a shallow or localised carrier."]}, "run_times": {"this_property": ["Our DFT code, r²SCAN single point (20 atoms, 36 k-points): 6 s on 4 vCPUs (Intel Xeon 6975P-C).", "Our DFT code, HSE06 single point with band energies (20 atoms, 24 k-points, bands at 7 k-points): 3.4 min on 16 vCPUs (Intel Xeon).", "Our DFT code, r²SCAN single point with band energies (20 atoms, 64 k-points, bands at 4 k-points): 8 s on 4 vCPUs (AMD EPYC 9R45).", "Our DFT code, r²SCAN DFPT Γ-point phonons, permittivity and Born charges with their ground state (20 atoms, 36 k-points, further k-points of its own for the field's response): 36 s on 16 vCPUs (Intel Xeon).", "pydefect, finite-size charge corrections, 54 runs: 2 to 3 s each on 4 vCPUs, summing to 2.1 min.", "Its runs, timed or not, include those on the perfect crystal, and any on an element, but not those behind its hull of competing phases."]}}